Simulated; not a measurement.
{"what": "the Si 2p XPS line, atom by atom", "series": ["the Si 2p line in this stack, by the atom's bonds and depth, with typical atoms of the commonest and the most unlike bondings", "the core lines of SiO₂ on Si(001) (model 3) and of stacks of the same bonding, by the stack's biaxial strain", "the Si 2p line of a film, from that of the Si beside it, by the film", "the Si 2p line of Si in each bonding at an interface, from that of the Si there, by the stack"], "stack": "SiO₂ on squeezed Si(001)", "model": "The clean cell has 208 atoms and is 10.7 × 10.7 Å in the plane. It repeats 18 Å of Si and 12 Å of amorphous SiO₂, with no vacuum. In the plane the Si is squeezed by 1.5% from r²SCAN's lattice constant (a = 5.444 Å), and the oxide with it. The film is one small, fully bonded network of about 2.2 g/cm³, which stands in for the glass. The channel's atoms with one, two and three bonds to O number 2, 5 and 2 at interface 1, and 2, 5 and 0 at interface 2. The cell has the bonds of a model of SiO₂ on Si(001). That is one of 48 networks that were annealed by switching bonds under a model of springs, with six H atoms on chosen sorts of site. The learned potential PET-MAD relaxed the lowest, and r²SCAN chose among eight for a low energy, a clean gap, a small field in the channel and a usual density. The cell was aged until 47 anneals and pushes with PET-MAD proposed nothing that r²SCAN put 0.01 eV lower. r²SCAN then relaxed its atoms and its period. A real interface has many local structures, and this is only one. The disorder of so small a cell leaves a built-in field of about 0.5 V/nm in the film, in HSE06, which shifts its levels with depth.", "method": "XPS binding energies by ΔSCF in VASP 6.6.1, with plane waves to 420 eV and PAW potentials, in the screened hybrid HSE06, the meta-GGA r²SCAN and the GGA PBEsol, each self-consistent. A binding energy is the total energy with one core electron taken from one atom, less the ground state's, with the atoms held. The valence electrons relax about the hole. The hole is spherical and has no spin, and the other core electrons are frozen, so there are no multiplets, spin–orbit splittings, satellites or widths. The structures were relaxed beforehand in our DFT code's HSE06. The runs have the one k-point (¼, ¼, ¼). The electron leaves the cell, and the hole's periodic images are removed by this study's own solution of Komsa and Pasquarello's model, with the layers' calculated optical permittivities. That leaves a lone hole at its nearest interface, with the thick layer on each side going on for ever, and with any layer of under 8.5 Å between them as it is. No layer has free carriers. The PAW files are H, O and Si_GW. VASP's warning from BRMIX comes once, as a charged cell's run starts from neutral atoms' densities, and is harmless there. Where mixing didn't settle, a run went on by direct minimisation, and any error from FEXCP is that first try's.", "known_errors": "Against measurements, this study's HSE06 values (r²SCAN's at metals) were off on average by 0.32 eV (28.4%) in 55 shifts of atoms at interfaces or defects (with the right sign in 50 of the 51 of 0.3 eV or more), 0.33 eV (12.1%) in 16 shifts between layers (with the right sign in 16 of the 16 of 0.3 eV or more) and 0.42 eV (42% of a typical shift of 1 eV) in 38 lines counted from another element's or from a metal's Fermi level. Our marks are 25% with nine right signs in ten for each of the first two groups, and 0.5 eV for the third. By those, the first misses. Without GeO₂'s values, whose miss led us to change Ge's PAW file, the first group was 0.29 eV (26.6%) off, and the first misses. 49 more measured values have no calculated one. A measured peak's assignment to a bonding is itself often inferred, and some were measured on another shell, as Ga's and Ge's 3d. Of the shifts in the first two groups, Si's 36 were 0.20 eV (10.8%) off. As a test of the frozen core, HSE06's shifts between gas molecules were set against all-electron ΔSCF in PySCF: Si 2p was, on average over 5 shifts, 0.26 eV (12%) too large. In r²SCAN, a cell of twice the area moved six shifts in three clean stacks by up to 0.04 eV (4% of a shift of 1 eV), and a 4 × 4 mesh of k-points by up to 0.01. A shift between two layers includes this model's interface dipole. Its error can only be judged from the band offsets, which have the functional's own error too.", "conventions": "A shift is positive where the binding energy is higher, and counts from a layer's mean line in the clean stack: Si 2p from that of the Si. A mean line is that of the layer's regular inner atoms, with their mean initial state and the mean screening of up to three of them. A shift's initial-state part is that of the core's Kohn–Sham level in the ground state, and its final-state part is the rest, which comes from how the hole is screened. Each binding energy is calculated as a difference from the same line in a gas, and put on an absolute scale by the measured Si 2p at 107.3 eV in SiH₄ (as given in Ozaki, arXiv:1607.05544, 2016). A shift uses no measured value. The valence edge of Si is its bulk's, at the layer's middle in the clean stack, in each functional's own bands, and a crystal's includes spin–orbit coupling. Its distance from this cell's last filled level is our DFT code's, with r²SCAN's for PBEsol. A measurement from the Fermi level is higher by that level's height over the edge. An IAO charge is an atom's charge in our DFT code's intrinsic atomic orbitals, in HSE06, without the hole. Atoms keep their numbers in the clean stack. A depth counts from the plane that divides two layers, which an interface's own atoms can lie on either side of. Both interfaces are squeezed Si(001) under SiO₂.", "mean_lines": [{"line": "Si 2p", "layer": "Si", "inner_atoms": 72, "of_which_a_hole_counts_in_the_mean": 1, "shift_eV": "the zero", "Si 2p binding energy from the valence edge of Si, eV": {"HSE06": 99.18, "r²SCAN": 99.31, "PBEsol": 99.63}, "standard_deviation_of_their_initial_state_shifts_in_PBEsol_eV": 0.08, "slope_of_the_layer's_initial_state_shifts_along_z_in_PBEsol_eV_per_nm": -0.03, "part of the line that is screening by the other layers, in the continuum model, eV": 0.02}, {"line": "Si 2p", "layer": "amorphous SiO₂", "inner_atoms": 17, "of_which_a_hole_counts_in_the_mean": 3, "shift_eV": {"HSE06": 4.2, "r²SCAN": 4.31, "PBEsol": 3.92}, "Si 2p binding energy from the valence edge of Si, eV": {"HSE06": 103.37, "r²SCAN": 103.62, "PBEsol": 103.55}, "standard_deviation_of_their_initial_state_shifts_in_PBEsol_eV": 0.21, "slope_of_the_layer's_initial_state_shifts_along_z_in_PBEsol_eV_per_nm": 0.63, "part of the line that is screening by the other layers, in the continuum model, eV": -0.21}], "atoms_with_a_hole": [{"atom": "Si89", "place": "2.4 Å into the Si from interface 1", "bonds_angstrom": {"O107": 1.637, "Si83": 2.304, "Si104": 2.328, "Si86": 2.329}, "iao_charge": 0.47, "Si 2p shift, eV": {"HSE06": 0.53, "r²SCAN": 0.55, "PBEsol": 0.46}, "parts_of_PBEsol's_shift_eV": {"initial_state": 0.1, "final_state": 0.36}}, {"atom": "Si100", "place": "0.9 Å into the Si from interface 1", "bonds_angstrom": {"H106": 1.486, "Si105": 2.306, "Si92": 2.314, "Si93": 2.348}, "iao_charge": 0.04, "Si 2p shift, eV": {"HSE06": 0.04, "r²SCAN": 0.06, "PBEsol": 0.0}, "parts_of_PBEsol's_shift_eV": {"initial_state": -0.3, "final_state": 0.3}}, {"atom": "Si97", "place": "0.5 Å into the Si from interface 1", "bonds_angstrom": {"O197": 1.615, "O107": 1.619, "O108": 1.626, "Si102": 2.321}, "iao_charge": 1.45, "Si 2p shift, eV": {"HSE06": 2.22, "r²SCAN": 2.3, "PBEsol": 2.03}, "parts_of_PBEsol's_shift_eV": {"initial_state": 0.9, "final_state": 1.13}}, {"atom": "Si103", "place": "0.5 Å into the Si from interface 1", "bonds_angstrom": {"Si96": 2.354, "Si105": 2.367, "Si95": 2.398, "Si125": 2.429}, "iao_charge": -0.19, "Si 2p shift, eV": {"HSE06": 0.16, "r²SCAN": 0.14, "PBEsol": 0.13}, "parts_of_PBEsol's_shift_eV": {"initial_state": 0.04, "final_state": 0.09}}, {"atom": "Si105", "place": "0.7 Å into the amorphous SiO₂ from interface 1", "bonds_angstrom": {"O200": 1.649, "O174": 1.654, "Si100": 2.306, "Si103": 2.367}, "iao_charge": 1.05, "Si 2p shift, eV": {"HSE06": 1.9, "r²SCAN": 1.93, "PBEsol": 1.71}, "parts_of_PBEsol's_shift_eV": {"initial_state": 0.98, "final_state": 0.73}}, {"atom": "Si123", "place": "1.1 Å into the amorphous SiO₂ from interface 1", "bonds_angstrom": {"O188": 1.597, "O203": 1.604, "O171": 1.612, "O152": 1.623}, "iao_charge": 1.83, "Si 2p shift, eV": {"HSE06": 3.56, "r²SCAN": 3.68, "PBEsol": 3.29}, "parts_of_PBEsol's_shift_eV": {"initial_state": 1.44, "final_state": 1.85}}, {"atom": "Si125", "place": "1.4 Å into the amorphous SiO₂ from interface 1", "bonds_angstrom": {"O152": 1.63, "O191": 1.631, "O201": 1.638, "Si103": 2.429}, "iao_charge": 1.5, "Si 2p shift, eV": {"HSE06": 3.12, "r²SCAN": 3.17, "PBEsol": 2.85}, "parts_of_PBEsol's_shift_eV": {"initial_state": 1.68, "final_state": 1.17}}, {"atom": "Si132", "place": "5.9 Å into the amorphous SiO₂ from interface 1", "bonds_angstrom": {"O182": 1.607, "O180": 1.618, "O158": 1.62, "O193": 1.623}, "iao_charge": 1.85, "Si 2p shift, eV": {"HSE06": 4.15, "r²SCAN": 4.26, "PBEsol": 3.88}, "parts_of_PBEsol's_shift_eV": {"initial_state": 1.53, "final_state": 2.35}}, {"atom": "Si121", "place": "6.1 Å into the amorphous SiO₂ from interface 2", "bonds_angstrom": {"O176": 1.593, "O195": 1.594, "O145": 1.607, "O147": 1.611}, "iao_charge": 1.86, "Si 2p shift, eV": {"HSE06": 4.04, "r²SCAN": 4.17, "PBEsol": 3.78}, "parts_of_PBEsol's_shift_eV": {"initial_state": 1.36, "final_state": 2.42}}, {"atom": "Si118", "place": "5.4 Å into the amorphous SiO₂ from interface 2", "bonds_angstrom": {"O176": 1.592, "O153": 1.617, "O159": 1.618, "O194": 1.626}, "iao_charge": 1.86, "Si 2p shift, eV": {"HSE06": 4.33, "r²SCAN": 4.44, "PBEsol": 4.04}, "parts_of_PBEsol's_shift_eV": {"initial_state": 1.68, "final_state": 2.36}}, {"atom": "Si112", "place": "3.6 Å into the amorphous SiO₂ from interface 2", "bonds_angstrom": {"H113": 1.465, "O195": 1.61, "O199": 1.614, "O151": 1.631}, "iao_charge": 1.59, "Si 2p shift, eV": {"HSE06": 3.58, "r²SCAN": 3.7, "PBEsol": 3.35}, "parts_of_PBEsol's_shift_eV": {"initial_state": 1.07, "final_state": 2.28}}, {"atom": "Si1", "place": "0.7 Å into the Si from interface 2", "bonds_angstrom": {"H111": 1.462, "O154": 1.636, "Si9": 2.318, "Si10": 2.337}, "iao_charge": 0.7, "Si 2p shift, eV": {"HSE06": 0.98, "r²SCAN": 1.03, "PBEsol": 0.86}, "parts_of_PBEsol's_shift_eV": {"initial_state": 0.28, "final_state": 0.58}}, {"atom": "Si8", "place": "0.8 Å into the Si from interface 2", "bonds_angstrom": {"O185": 1.658, "Si14": 2.341, "Si11": 2.36, "Si7": 2.385}, "iao_charge": 0.59, "Si 2p shift, eV": {"HSE06": 0.96, "r²SCAN": 0.97, "PBEsol": 0.86}, "parts_of_PBEsol's_shift_eV": {"initial_state": 0.57, "final_state": 0.29}}, {"atom": "Si53", "place": "8.9 Å into the Si from interface 2", "bonds_angstrom": {"Si63": 2.334, "Si45": 2.341, "Si48": 2.343, "Si62": 2.344}, "iao_charge": 0.0, "Si 2p shift, eV": {"HSE06": 0.0, "r²SCAN": 0.0, "PBEsol": -0.01}, "parts_of_PBEsol's_shift_eV": {"initial_state": -0.01, "final_state": 0.0}}], "agreement_of_the_functionals_on_those_shifts": {"margin": 0.1, "all methods": {"on_each_atom's_sign": {"agree": 12, "disagree": 0, "too_close_to_tell": 2}, "on_each_pair's_order": {"agree": 86, "disagree": 0, "too_close_to_tell": 5}}, "r²SCAN against HSE06": {"on_each_atom's_sign": {"agree": 12, "disagree": 0, "too_close_to_tell": 2}, "on_each_pair's_order": {"agree": 86, "disagree": 0, "too_close_to_tell": 5}, "mean_difference": 0.0593, "mean_absolute_difference_as_percent_of_the_mean_size": 2.9, "mean_absolute_difference_in_changes_between_atoms_as_percent_of_their_mean_size": 3.1}, "PBEsol against HSE06": {"on_each_atom's_sign": {"agree": 12, "disagree": 0, "too_close_to_tell": 2}, "on_each_pair's_order": {"agree": 87, "disagree": 0, "too_close_to_tell": 4}, "mean_difference": -0.167, "mean_absolute_difference_as_percent_of_the_mean_size": 7.9, "mean_absolute_difference_in_changes_between_atoms_as_percent_of_their_mean_size": 6.1}}, "PBEsol's initial-state shifts of all the Si atoms, with no hole": [{"layer": "Si", "bonded_to": "two Si, one H and one O", "atoms": 1, "mean_eV": 0.28}, {"layer": "Si", "bonded_to": "three Si and one H", "atoms": 3, "mean_eV": -0.27, "range_eV": [-0.42, -0.1]}, {"layer": "Si", "bonded_to": "three O and one Si", "atoms": 2, "mean_eV": 1.29, "range_eV": [0.9, 1.68]}, {"layer": "Si", "bonded_to": "two O and two Si", "atoms": 10, "mean_eV": 0.97, "range_eV": [0.54, 1.21]}, {"layer": "Si", "bonded_to": "three Si and one O", "atoms": 3, "mean_eV": 0.34, "range_eV": [0.1, 0.57]}, {"layer": "Si", "bonded_to": "four Si", "atoms": 87, "mean_eV": -0.03, "range_eV": [-0.49, 0.18]}, {"layer": "amorphous SiO₂", "bonded_to": "three O and one H", "atoms": 1, "mean_eV": 1.07}, {"layer": "amorphous SiO₂", "bonded_to": "four O", "atoms": 26, "mean_eV": 1.56, "range_eV": [1.09, 1.84]}], "median minutes for one hole on 32 CPUs, with each functional starting from the last one's orbitals": {"PBEsol": 2.3, "r²SCAN": 3.1, "HSE06": 11.4}, "run_times": ["single points of the ground state in VASP, in PBEsol, then r²SCAN, then HSE06 (208 atoms): 1,296 s on 32 vCPUs (AMD EPYC).", "single points with a core hole in VASP, in PBEsol, then r²SCAN, then HSE06, 14 runs (208 atoms): 795 to 1,392 s each on 32 vCPUs (AMD EPYC, Intel Xeon)."]}